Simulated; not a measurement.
{"formula": "DyCdInCl6", "space_group": "P-31c", "property": "effective masses", "method": {"name": "r²SCAN+rVV10 without spin–orbit coupling or phonons, as the bare bands' conductivity masses, averaged over each edge's carriers at 300 K", "program": "Our DFT code and BoltzTraP2 26.3.1", "known_error": "We have no test with 4f electrons in the core, and in our tests against HSE06 with spin–orbit coupling, r²SCAN's mean masses were 8% off for the electrons of 12 semiconductors and 13% off for the holes of nine, which were mostly too light."}, "notes": ["A carrier's mass is the harmonic mean over directions.", "The distance to the next band is the least at one k-point, among the states within 0.1 eV of the edge.", "Spin–orbit coupling on its heavy atoms can change the masses markedly.", "Real 4f levels, which are left out, can lie within the gap, and then take the place of a band edge.", "The remaining notes are on the crystal's structure and ground state.", "Dy is calculated as trivalent, with its 4f electrons held in the core, so their moment and levels are left out. Its PAW file is pslibrary's, regenerated with an added f projector that was set by agreement with VASP.", "The gap in r²SCAN+rVV10 is usually too narrow, but the 4f levels that are left out, above all Pr's and Tb's, can really lie inside a wide gap, and make the real one narrower still."], "values": {"electron_mass_mₑ": 0.74, "electron_masses_by_direction_mₑ": {"in the ab plane": 0.61, "along c": 1.2}, "electron_density_of_states_mass_mₑ": 0.73, "effective_density_of_conduction_states_at_300_K_per_cm3": 1.6e+19, "conduction_bottom_at": "Γ", "distance_to_the_next_conduction_band_eV": 0.14, "hole_mass_mₑ": 1.3, "hole_masses_by_direction_mₑ": {"in the ab plane": 1.8, "along c": 0.82}, "hole_density_of_states_mass_mₑ": 2.0, "effective_density_of_valence_states_at_300_K_per_cm3": 7e+19, "valence_top_at": "Γ", "distance_to_the_next_valence_band_eV": 0.33}, "structure": {"cell": {"a": 6.857, "c": 13.228}, "sites": [["Dy", "2c", "1/3", "2/3", 0.25], ["Cd", "2d", "2/3", "1/3", 0.25], ["In", "2b", 0, 0, 0], ["Cl", "12i", -0.0007, 0.3745, 0.1353]], "relaxed_in": "r²SCAN+rVV10", "starting_structure": "a calculated one from the Alexandria database"}, "ground_state": {"method": "r²SCAN+rVV10", "program": "our DFT code", "energy_above_hull_meV_per_atom": 40, "magnetic_order_without_4f_moments": "none"}, "run_times": {"this_property": ["Our DFT code, r²SCAN+rVV10 single point with band energies, 6 runs (18 atoms, 32 k-points): from 7 s (bands at 12 k-points) to 87 s (bands at 320 k-points) on 16 vCPUs (Intel Xeon), summing to 3.2 min.", "BoltzTraP2, band interpolation and Boltzmann transport (18 atoms, 4 bands, 231 irreducible k-points): 16 s on 4 vCPUs (Intel Xeon).", "Together these used 53 vCPU-minutes."]}}